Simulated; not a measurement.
{"material": "amorphous Ge₃₂S₆₈", "nominal_atomic_percent": {"Ge": 32.0, "S": 68.0}, "how_its_cells_were_made": "A learned potential (a NEP) cooled 6 melts of about 100 atoms (starting temperature 1200 K) at 0.7 K/ps, under 0.3 GPa, and another, PET-MAD, annealed them. VASP, in r²SCAN+rVV10 without spin, then relaxed each glass's atoms and volume at 0 K. The melts were cooled under a load, which was chosen to bring six trial glasses near their measured densities. So fast a quench leaves more disorder than a real glass has, and the composition may really crystallise or unmix.", "cell": "Number 3 of 6. One cell's values scatter about the glass's.", "atoms_in_the_cell": {"Ge": 32, "S": 68}, "structure": {"method": "A learned potential's quench, last relaxed in r²SCAN+rVV10 by our DFT code.", "cubic_cell_side_angstrom": 14.141, "positions_angstrom": {"Ge": [[3.64, 6.1, 1.91], [0.47, 2.73, 10.96], [5.63, 2.2, 9.97], [0.27, 5.14, 1.68], [3.94, 13.93, 2.25], [12.37, 13.28, 13.53], [6.37, 5.11, 3.78], [10.91, 11.24, 5.65], [0.34, 11.23, 4.84], [9.35, 11.66, 13.89], [9.4, 0.8, 12.72], [9.85, 8.53, 7.41], [3.91, 8.31, 8.94], [5.49, 0.39, 5.62], [7.56, 3.05, 12.65], [1.1, 8.3, 2.82], [6.39, 3.01, 6.58], [14.06, 7.92, 13.66], [3.91, 13.71, 8.91], [1.02, 13.83, 3.95], [12.3, 14.01, 5.99], [13.9, 10.76, 11.74], [12.88, 4.54, 9.58], [2.19, 10.66, 9.18], [1.86, 13.04, 13.97], [1.45, 6.2, 10.96], [10.91, 7.88, 4.85], [6.93, 5.24, 1.02], [7.09, 9.75, 12.2], [7.22, 8.42, 9.63], [12.12, 4.49, 4.12], [11.73, 3.24, 6.79]], "S": [[0.73, 6.24, 3.57], [0.16, 9.94, 9.71], [7.85, 1.44, 0.02], [3.05, 0.7, 13.33], [3.81, 9.89, 10.51], [1.86, 7.73, 12.59], [14.12, 14.01, 0.53], [11.71, 1.16, 7.71], [0.57, 9.06, 4.88], [11.41, 1.13, 13.58], [13.62, 6.63, 9.96], [2.69, 9.39, 7.41], [12.57, 9.14, 12.55], [10.51, 13.28, 4.86], [3.11, 8.29, 1.89], [13.79, 12.28, 3.03], [7.58, 6.63, 2.64], [5.46, 3.29, 11.93], [5.16, 13.2, 10.68], [1.87, 12.83, 9.04], [3.28, 6.29, 9.61], [12.59, 12.51, 11.46], [6.57, 3.74, 8.68], [0.93, 0.74, 11.4], [6.53, 3.44, 2.31], [9.27, 7.56, 9.29], [13.45, 4.41, 5.91], [9.03, 9.55, 13.29], [3.63, 1.77, 9.09], [8.36, 4.97, 13.5], [9.12, 12.85, 12.0], [10.95, 4.52, 8.42], [8.81, 7.8, 5.58], [4.44, 2.37, 5.66], [4.94, 12.92, 7.07], [11.31, 11.87, 0.76], [13.13, 5.98, 0.05], [10.48, 3.21, 4.92], [7.82, 12.26, 1.29], [5.57, 10.85, 13.44], [12.98, 11.81, 6.63], [12.52, 3.44, 11.44], [1.71, 11.14, 12.76], [2.11, 12.45, 5.34], [6.49, 10.7, 1.13], [9.65, 10.78, 7.41], [11.93, 7.96, 6.83], [2.32, 1.17, 2.99], [4.24, 5.68, 4.03], [5.05, 6.07, 0.17], [11.15, 9.93, 3.89], [7.39, 10.58, 10.13], [11.39, 6.45, 3.25], [9.06, 2.36, 11.15], [13.87, 1.09, 5.08], [5.89, 7.9, 7.95], [6.73, 0.25, 10.1], [2.92, 12.07, 1.56], [1.91, 4.23, 11.84], [5.59, 13.42, 3.68], [13.06, 3.48, 2.35], [4.79, 0.57, 0.39], [13.93, 9.24, 1.34], [7.53, 1.15, 6.14], [6.51, 7.67, 11.59], [2.28, 4.54, 1.01], [7.26, 4.89, 5.78], [0.39, 3.34, 8.74]]}}, "density": {"method": "The volume that VASP's r²SCAN+rVV10 gave after the learned potential's quench.", "known_error": "It was about 4% under the measured density in 32 chalcogenide glasses and films.", "g_per_cm3": 2.64}, "thermal_conductivity": {"method": "Calculated by the harmonic theory of Allen and Feldman, in r²SCAN+rVV10 without spin, by our plane-wave PAW DFT code. That relaxed the cell's atoms again at its volume, to 0.003 eV/Å, and found its force constants by perturbation theory, at 300 eV and Γ. They were interpolated to 4×4×4 wavevectors, with the long-ranged forces of the Born charges. A mode's diffusivity sums its couplings to the others by the heat flux, and we gave that sum's delta function a Gaussian's standard deviation of 0.64 meV, which is four spacings of the lower half of the modes. The modes have Bose–Einstein statistics, and the structure is frozen at every temperature. Anharmonicity, the long free paths of sound waves, any electrons' heat and a film's interfaces are left out.", "known_error": "It usually reads low, and it failed its check on changes. For about 35 chalcogenide glasses and films at room temperature, it gave a median of about 0.75 of the measured value, and 0.6 to 1.15 for eight in ten. Most bulk selenides read about 0.7, as did Ge₂Sb₂Te₅, the best-measured film, while one laboratory's films and two Te-rich glasses mostly read high. It followed the changes among bulk Ge–Ga–Se glasses, but among like tellurides it did worse than assuming none. Other temperatures are unchecked, and many such glasses soften or crystallise below 600 K.", "at_300_k_w_per_m_k": 0.203, "along_x_y_and_z_at_300_k_w_per_m_k": [0.189, 0.214, 0.207], "by_temperature_w_per_m_k": {"100 K": 0.156, "150 K": 0.178, "200 K": 0.191, "250 K": 0.198, "300 K": 0.203, "400 K": 0.209, "500 K": 0.211, "600 K": 0.213}}, "dielectric_response": {"method": "Perturbation theory in r²SCAN+rVV10 by our DFT code, on one shifted k-point, with the ions' part from the harmonic modes at Γ. One soft mode can dominate that part in a cell.", "known_error": "These weren't checked against measurements, and defect levels in a quenched cell's gap can inflate them. In 99 chalcogenide cells the electronic constant was a median 6% above that of a method in VASP, and the static one 9%.", "electronic_dielectric_constant": 4.34, "static_dielectric_constant": 6.05, "mean_born_charges_e": {"Ge": 2.49, "S": -1.17}}, "run_times": ["r²SCAN+rVV10 relaxation, perturbation theory with a field and Allen–Feldman sums in our DFT code (100 atoms): 541 s on 16 vCPUs (AMD EPYC)."]}